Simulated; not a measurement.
{"formula": "Sr2IrNbO6", "space_group": "P2_1/m", "property": "relaxed structure and formation energy", "method": {"name": "r²SCAN", "program": "dft", "known_error": "On oxides and halides in our tests, it missed measured formation enthalpies by 0.07 eV per atom and volumes by 1% on average. Its competing phases and elements may have used any of our builds. Put on one zero, their energies agreed within 0.13 meV per atom in nine of ten, but about one magnetic run in fifty ended in another state."}, "notes": ["A learned potential took the relaxation's first steps, and DFT finished it. No distortion of lower symmetry was looked for, except any that an order of spins or orbitals brings, so the crystal may be unstable against one.", "The values with spin–orbit coupling rest on a further run, with no atom moved. All the others leave it out.", "The hull is built from a list of measured and predicted phases of these elements, in the same method. Most of those were relaxed by a learned potential and then loosely by DFT, which in a few left the potential's cell as it was.", "In our tests the cohesive energies of 22 transition metals missed by 0.4 eV per atom on average, and a compound carries its elements' errors in proportion.", "A label such as Sr1 counts that element's sites, in the structure's order.", "The formation energy is relative to fcc Sr (ferromagnetic in r²SCAN, unlike the real metal; the moments lower that metal by about 8 meV per Sr atom), fcc Ir, bcc Nb and O₂ molecules.", "Our list of phases has no other structure of this formula, so none was compared.", "With spin–orbit coupling a gap in r²SCAN is usually too narrow, so it needn't be nearer the real one than the gap without."], "caution": "Some of these results are doubtful; see the notes after them.", "structure": {"cell": {"a": 5.602, "b": 8.011, "c": 5.639, "beta": 89.75}, "sites": [["Sr", "2e", 0.0011, 0.25, 0.5077], ["Sr", "2e", 0.5069, 0.25, 0.0044], ["Ir", "2a", 0, 0, 0], ["Nb", "2d", 0.5, 0, 0.5], ["O", "2e", 0.5221, 0.25, 0.4586], ["O", "2e", 0.9458, 0.25, 0.0785], ["O", "4f", 0.2452, 0.5092, 0.2641], ["O", "4f", 0.2639, 0.0352, 0.7541]], "relaxed_in": "r²SCAN", "before_relaxation": {"source": "a calculated one from the Open Quantum Materials Database", "space_group": "P2_1/m", "cell": {"a": 5.632, "b": 8.024, "c": 5.634, "beta": 90.02}, "sites": [["Sr", "2e", 0.0148, 0.25, 0.5141], ["Sr", "2e", 0.5252, 0.25, 0.0019], ["Ir", "2a", 0, 0, 0], ["Nb", "2d", 0.5, 0, 0.5], ["O", "2e", 0.502, 0.25, 0.4468], ["O", "2e", 0.9631, 0.25, 0.0922], ["O", "4f", 0.2304, 0.523, 0.2763], ["O", "4f", 0.2768, 0.0341, 0.7705]]}}, "values": {"formation_energy_eV_per_atom": -2.591, "energy_above_hull_meV_per_atom": 31, "cohesive_energy_eV_per_atom": 6.01, "band_gap_eV": 0.94, "gap_is_direct": true, "least_direct_gap_eV": 0.94, "density_g_per_cm3": 7.3, "volume_Å3_per_atom": 12.65, "magnetic_order": "none", "formation_energy_with_spin_orbit_eV_per_atom": -2.597, "band_gap_with_spin_orbit_eV": 0.81, "least_direct_gap_with_spin_orbit_eV": 0.83, "dimensions_of_bonding": 3, "is_polar": false, "nearest_neighbours_Å": {"Nb–O": 1.96, "Ir–O": 2.03, "Sr–O": 2.44}, "neighbours": {"Sr1 and Sr2": "12 O at 2.44 to 3.23 Å [distorted SrO₁₂ cuboctahedron]", "Ir": "6 O (2 at 2.03, 2 at 2.04 and 2 at 2.07 Å) [IrO₆ octahedron, angles 83 to 97°]", "Nb": "6 O (2 at 1.96, 2 at 1.97 and 2 at 2.02 Å) [NbO₆ octahedron]", "O1": "2 Nb at 2.02 Å (165° apart) and 4 Sr at 2.56 to 3.08 Å", "O2": "2 Ir at 2.07 Å (150° apart) and 4 Sr (2 at 2.44 to 2.50 and 2 at 3.17 to 3.23 Å)", "O3 and O4": "1 Nb at 1.96 to 1.97 Å, 1 Ir at 2.03 to 2.04 Å (Nb–O–Ir 163 to 174°) and 4 Sr at 2.61 to 3.10 Å"}, "shortest_distances_of_other_pairs_Å": {"Sr–Ir": 3.41, "Sr–Nb": 3.44, "Sr–Sr": 3.93, "Ir–Nb": 3.97}, "lowest_mixture_of_other_formulas": [{"formula": "Sr5Nb4O15", "space_group": "P-3c1", "share_of_atoms": 0.6, "formation_energy_eV_per_atom": -3.215, "structure_is_from": "the Materials Project"}, {"formula": "SrIrO3", "space_group": "Cmcm", "share_of_atoms": 0.375, "formation_energy_eV_per_atom": -1.845, "structure_is_by_analogy": true}, {"formula": "Ir", "share_of_atoms": 0.025}], "energy_above_that_mixture_meV_per_atom": 31}, "notes_on_the_results": {"notes": ["Through its 12 O, each Sr shares faces with 6 Sr, 4 Ir and 4 Nb, and corners with 12 Sr. Through its 6 O, Ir shares faces with 8 Sr, and corners with 2 Ir (Ir–O–Ir 150°) and 4 Nb. Through its 6 O, Nb shares faces with 8 Sr, and corners with 4 Ir and 2 Nb (Nb–O–Nb 165°).", "No moments survive from a start with parallel spins.", "The band gap is direct, at the zone-boundary point k = (0.5, 0, 0). The valence bands are as high at a point near k = (0.36, 0, 0.33), to within 0.01 eV. Here k is in the reciprocal axes of the conventional cell.", "In our tests on compounds of Rh, Ir, Pd, Pt or Au with oxygen or a halogen, so narrow a gap in r²SCAN was typically 45 to 65% narrower than HSE06's, which may itself be too wide."]}, "run_times": {"relaxation_and_ground_state": ["The learned potential PET-MAD, first guess at the structure, which DFT may not use (20 atoms): 14 s on 4 vCPUs (AMD EPYC).", "r²SCAN single point, 2 runs (20 atoms): 15 s (60 k-points) and 20 s (36 k-points, spin-polarised) on 4 vCPUs (AMD EPYC).", "r²SCAN single point (20 atoms, 192 k-points): 11 s on 16 vCPUs (AMD EPYC).", "r²SCAN relaxation, 2 runs (20 atoms): 13 s (150 k-points, 2 steps) and 14 s (72 k-points, 9 steps) on 16 vCPUs (AMD EPYC).", "r²SCAN single point with band energies, 2 runs (20 atoms, 96 k-points): 16 s (bands at 64 k-points) and 24 s (bands at 169 k-points) on 16 vCPUs (AMD EPYC).", "r²SCAN+SOC single point with band energies, 2 runs (20 atoms, 60 k-points): 18 s (bands at 11 k-points) and 27 s (with a search for the band edges over many further k-points) on 16 vCPUs (AMD EPYC).", "Together these used 36 vCPU-minutes."]}}